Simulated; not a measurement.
{"formula": "Sr(OH)2", "space_group": "Pnma", "property": "point defect", "of": {"defect": "interstitial Sr"}, "method": {"name": "r²SCAN supercell at one k-point, searched from several starting structures in PBEsol, relaxed in VASP, given its energies by single points in our DFT code, corrected for its size, and set against HSE06's band edges", "program": "VASP 6.6.1 for the supercells' structures, with our DFT code for their energies, our DFT code for the band edges and the permittivity, and pydefect 0.10.1 for the correction", "known_error": "This sort of defect wasn't checked systematically, but donors' levels deeper than 0.1 eV were 0.4 eV from measured ones on average, and anion vacancies' 0.6 eV; formation energies were 0.5 eV off for Schottky and Frenkel pairs, nearly all in halides, and a like calculation of neutral oxygen vacancies was 0.8 eV off. All those tests but the oxygen vacancies' had VASP's energies for the supercells, and not our DFT code's. The cells weren't relaxed again in our DFT code, which would usually change the energies only slightly. A capture's relaxation and emission peak are more sensitive to that."}, "notes": ["Charges from +2 to 0 were calculated, in a supercell of 80 atoms whose images lie 9.9 Å apart. There, at one mean-value k-point, away from Γ, VASP relaxed seven defect structures with PBEsol, and then, with r²SCAN, the best at each charge that the defect held. A relaxation stops, often at its first step in the second functional, once it is predicted to gain under 4 meV more in the first or 8 meV in the second, and that gain is counted. One that runs out of steps may have up to 50 meV left. The size correction (after Kumagai and Oba) uses a static permittivity of 8.8 to 9.6 by axis.", "The remaining notes are on the crystal's structure and ground state.", "The gap in r²SCAN is typically 20 to 30% too narrow, by our tests."], "caution": "Some of these results are doubtful; see the notes after them.", "structure": {"cell": {"a": 9.833, "b": 3.915, "c": 6.041}, "sites": [["Sr", "4c", 0.1602, 0.25, 0.102], ["O", "4c", 0.3737, 0.25, 0.8706], ["O", "4c", 0.3939, 0.25, 0.3473], ["H", "4c", 0.4093, 0.25, 0.1885], ["H", "4c", 0.4717, 0.25, 0.8718]], "relaxed_in": "r²SCAN", "starting_structure": "a calculated one from the Materials Project"}, "values": {"host_band_gap_eV": 5.92, "stable_charges": [2, 1, 0], "further_charges_may_be_stable": true, "transition_levels": [{"charges": "+2/+1", "above_valence_band_eV": 4.94, "below_conduction_band_eV": 0.98}, {"charges": "+1/0", "above_valence_band_eV": 5.17, "below_conduction_band_eV": 0.75}], "formation_energy_with_fermi_level_at_valence_band_top_eV": {"+2": -4.59, "+1": 0.35, "0": 5.53}, "formation_energy_with_fermi_level_in_mid_gap_eV": 1.33, "growth_for_these_energies": {"favours_the_defect": "most", "chemical_potentials_from_elements_at_0_K_eV": {"Sr": -3.46}, "in_equilibrium_with": ["H₂ gas at 1000 K and 1 bar", "solid SrO from the Materials Project"]}, "opposite_growth": {"chemical_potentials_from_elements_at_0_K_eV": {"Sr": -5.53}, "in_equilibrium_with": ["O₂ gas at 1000 K and 1 bar", "solid Sr(OH)₂·H₂O from the Materials Project"], "adds_to_formation_energy_eV": 2.07}, "unpaired_electrons": {"+2": 0, "+1": 1, "0": 0}, "capture_of_a_carrier": {"charge_before": 1, "captures": "hole", "zero_phonon_line_eV": 4.94, "relaxation_energy_eV": 1.87, "mean_phonon_energy_meV": null, "huang_rhys_factor": null, "classical_barrier_to_nonradiative_capture_eV": null, "emission_peak_if_radiative_eV": 3.07, "emission_width_at_300_K_eV": 1.04}}, "ground_state": {"method": "r²SCAN", "program": "our DFT code", "energy_above_hull_meV_per_atom": 0, "magnetic_order": "none"}, "notes_on_the_results": {"notes": ["Aligned by the mean electrostatic potential, HSE06's valence-band top lies 0.83 eV below r²SCAN's, and its conduction-band bottom 0.34 eV above r²SCAN's, whose gap is 4.75 eV with the supercell's settings. Unless it is said below, a deep level stays put while those edges move, so its depth changes by that edge's shift.", "The formation energies and levels are from single points in our DFT code with r²SCAN, at the same k-point, on the structures that VASP relaxed: the perfect cell's and the defect's at charges of +2, +1 and 0. The elements' energies are our DFT code's too, as the chemical potentials are. The structures, the spins, the orbitals that decide which states count and the relaxation that follows a capture are VASP's. So are r²SCAN's own gap and band edges above, and the energy by which the perfect crystal traps a carrier, which therefore compares only roughly with the energies here.", "At a charge of +2, it has 7 O at 2.41 to 2.86 Å and 6 H at 2.67 to 2.80 Å, and one H atom has moved 1.5 Å away from it. At a charge of +1, with one unpaired electron and 67% of the atoms' spin on five O, it has 6 O at 2.36 to 2.80 Å and 6 H at 2.39 to 2.68 Å, and one H atom has moved 1.6 Å away from it. At a charge of 0, it has 6 H at 2.29 to 2.69 Å, 6 O at 2.37 to 2.75 Å and 1 Sr at 3.26 Å, and one H atom has moved 1.5 Å away from it.", "From its element at 0 K, whatever else that would form, it costs 3.46 eV less.", "At a charge of +1 the defect can capture a hole from the valence-band top, which frees 4.94 eV. The atoms then move, and give 1.87 eV to phonons, so the emission peaks at 3.07 eV. Of that relaxation, 0.44 eV is the correction for the cell's size, mostly for the ions' polarisation beyond it. The motion and its forces are only those within the cell. By the forces that set off that motion, the phonons' mean energy is 100 meV, and so the Huang–Rhys factor is 19. That makes the band 1.02 eV wide at half its height in the cold, and 1.04 eV at 300 K. The two states' parabolas cross 1.3 eV up, which is the classical barrier to capture without light. Any error in HSE06's gap passes into these energies. The atoms' path between the two charges isn't known, so the phonons' energy, the Huang–Rhys factor and the barrier can't be trusted. The hole is taken from its band's edge, though by this method it first traps itself in this crystal, by 1.03 eV, which would lower the zero-phonon line by as much. In our tests in GaN, this method's emission peaks were 0.15 to 0.9 eV too low.", "No run was made at a negative charge, since the search stops where PBEsol shows no level of the defect's own for more electrons, so such a state isn't ruled out.", "H₂ and O₂ are taken as no richer than at 1000 K and 1 bar, and all else is at 0 K. With the Fermi level less than 2.29 eV above the valence-band top its energy is below zero, so it would form until it had pushed the Fermi level back.", "The charge +1 is stable by only 0.11 eV, which is within this method's error, so it may not be stable at all. Only its likeliest places were calculated, so a lower one may have been missed. Only the nearest neighbours are listed, so longer bonds may be left out. HSE06 often makes so wide a gap too narrow, by a few tenths of an eV or, in the widest, by over 2 eV, so levels may lie further from one edge or both than is given, and one just inside the true gap may be missed. The edges' error also passes into the formation energies of charged states, and of those with a shallow or localised carrier.", "The remaining notes are on the crystal's structure and ground state.", "An estimate puts this formula's other structure higher. It rests on a stored DFT result in ABINIT's r²SCAN, shifted by a fit to the scale of our DFT code's r²SCAN. Only the shift depends on a structure that a learned potential relaxed."]}, "run_times": {"this_property": ["Our DFT code, r²SCAN single point (20 atoms, 40 k-points): 6 s on 4 vCPUs (Intel Xeon).", "Our DFT code, HSE06 single point with band energies (20 atoms, 30 k-points, bands at 2 k-points): 36 s on 16 vCPUs (AMD EPYC).", "Our DFT code, r²SCAN single point with band energies (20 atoms, 96 k-points, bands at 4 k-points): 15 s on 4 vCPUs (Intel Xeon).", "Our DFT code, r²SCAN DFPT Γ-point phonons, permittivity and Born charges with their ground state (20 atoms, 40 k-points, further k-points of its own for the field's response): 32 s on 16 vCPUs (AMD EPYC).", "pydefect, finite-size charge corrections, 10 runs: 2 to 3 s each on 4 vCPUs (AMD EPYC), summing to 24 s.", "Our DFT code, r²SCAN single point, 4 runs (1 k-point): from 32 s (81 atoms, charged cell) to 58 s (81 atoms, spin-polarised, charged cell) on 4 vCPUs (Intel Xeon), summing to 2.7 min.", "Its runs, timed or not, include those on the perfect crystal, and any on an element, but not those behind its hull of competing phases."]}}